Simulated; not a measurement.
{"formula": "CsGaSe3", "space_group": "P2_1/c", "property": "point defect", "of": {"defect": "Sb on Se's site", "site": ["Se", "4e", 0.0508, 0.6757, 0.8632]}, "method": {"name": "r²SCAN+rVV10 supercell at one k-point, searched from several starting structures in PBEsol, corrected for its size, and set against HSE06's band edges", "program": "VASP 6.6.1, with our DFT code for the band edges and the permittivity, and pydefect 0.10.1 for the correction", "known_error": "Twenty-four acceptors' levels were 0.26 eV from measured ones on average, and mostly too deep; formation energies were 0.5 eV off for Schottky and Frenkel pairs, nearly all in halides, and a like calculation of neutral oxygen vacancies was 0.8 eV off."}, "notes": ["The remaining notes are on the crystal's structure and ground state.", "The gap in r²SCAN+rVV10 is typically 20 to 30% too narrow, by our tests."], "caution": "Some of these results are doubtful; see the notes after them.", "structure": {"cell": {"a": 7.633, "b": 12.934, "c": 6.677, "beta": 105.87}, "sites": [["Cs", "4e", 0.2432, 0.0803, 0.2081], ["Ga", "4e", 0.321, 0.7268, 0.3588], ["Se", "4e", 0.0508, 0.6757, 0.8632], ["Se", "4e", 0.2112, 0.5747, 0.153], ["Se", "4e", 0.5025, 0.6702, 0.6908]], "relaxed_in": "r²SCAN+rVV10", "starting_structure": "a measured one from the Crystallography Open Database"}, "values": {"host_band_gap_eV": 2.73, "stable_charges": [1, -1], "further_charges_may_be_stable": true, "transition_levels": [{"charges": "+1/-1", "above_valence_band_eV": 0.88, "below_conduction_band_eV": 1.85}], "formation_energy_with_fermi_level_at_valence_band_top_eV": {"+1": 1.05, "0": 1.93, "-1": 2.81}, "formation_energy_with_fermi_level_in_mid_gap_eV": 1.44, "growth_for_these_energies": {"favours_the_defect": "most", "chemical_potentials_from_elements_at_0_K_eV": {"Sb": -0.73, "Se": 0.0}, "in_equilibrium_with": ["elemental Se", "solid SbSe₂ (structure by analogy)"]}, "capture_of_a_carrier": {"charge_before": 0, "captures": "electron", "zero_phonon_line_eV": 1.86, "relaxation_energy_eV": 1.05, "mean_phonon_energy_meV": 11, "huang_rhys_factor": 93.6, "classical_barrier_to_nonradiative_capture_eV": 0.16, "emission_peak_if_radiative_eV": 0.81, "emission_width_at_300_K_eV": 0.55}}, "ground_state": {"method": "r²SCAN+rVV10", "program": "our DFT code", "energy_above_hull_meV_per_atom": 5, "magnetic_order": "none"}, "notes_on_the_results": {"notes": ["Charges from +1 to −1 were calculated, in a supercell of 60 atoms whose images lie 11.4 Å apart. There, at one mean-value k-point, away from Γ, VASP relaxed eleven defect structures with PBEsol, and then, with r²SCAN+rVV10, the best at each charge that the defect held. A relaxation stops, often at its first step in the second functional, once it is predicted to gain under 4 meV more in the first or 8 meV in the second, and that gain is counted. One that runs out of steps may have up to 50 meV left. The size correction (after Kumagai and Oba) uses a static permittivity of 6.8 to 10.6 by axis. Of three sites it is on the one that is lowest at a charge of −1, by 0.83 and 1.25 eV in PBEsol. Its other charges were started only there, and on another site its levels may differ.", "Aligned by the mean electrostatic potential, HSE06's valence-band top lies 0.34 eV below r²SCAN+rVV10's, and its conduction-band bottom 0.34 eV above r²SCAN+rVV10's, whose gap is 2.05 eV with the supercell's settings. Unless it is said below, a deep level stays put while those edges move, so its depth changes by that edge's shift.", "The level (+1/−1) takes more than one electron at once, but there the charge 0 lies 0.00 eV higher, so near that a negative U isn't shown.", "At a charge of −1, it has 2 Se at 2.58 to 2.67 Å and 1 Ga at 2.63 Å, where Se had 1 Se at 2.38 Å and 1 Ga at 2.42 Å, and lies 0.4 Å off the site, and one Se atom has moved 0.8 Å towards the defect's site. At a charge of +1, it has 2 Se at 2.56 to 2.81 Å and 1 Ga at 2.61 Å, where Se had 1 Se at 2.38 Å and 1 Ga at 2.42 Å, and lies 0.6 Å off the site.", "These energies put the crystal 5 meV per atom above its competing phases of other formulas, which is within the functional's error, so it is taken as level with them, which narrows the chemical potentials' range or fixes them.", "At a charge of 0 the defect can capture an electron from the conduction-band bottom, which frees 1.86 eV. The atoms then move, by 11.0 amu^½ Å in mass-weighted distance, and give 1.05 eV to phonons, so the emission peaks at 0.81 eV. Of that relaxation, 0.21 eV is the correction for the cell's size, mostly for the ions' polarisation beyond it. The motion and its forces are only those within the cell. By the forces that set off that motion, the phonons' mean energy is 11 meV, and so the Huang–Rhys factor is 94. That makes the band 0.26 eV wide at half its height in the cold, and 0.55 eV at 300 K. The two states' parabolas cross 0.16 eV up, which is the classical barrier to capture without light. Any error in HSE06's gap passes into these energies. This capture is at the level (0/−1), 0.87 eV above the valence-band top and 1.86 eV below the conduction-band bottom. That isn't among the levels above, since the state at a charge of 0 misses being stable by 0.00 eV where it comes nearest. In that state, with one unpaired electron and 62% of the atoms' spin on one Sb, it has 1 Se at 2.57 Å and 1 Ga at 2.63 Å, where Se had 1 Se at 2.38 Å and 1 Ga at 2.42 Å. Stiff modes rule the phonons' mean energy, so the Huang–Rhys factor is a lower bound. The electron is taken from its band's edge, though by this method it first traps itself in this crystal, by 0.93 eV, which would lower the zero-phonon line by as much. In our tests in GaN, this method's emission peaks were 0.15 to 0.9 eV too low.", "Only the nearest neighbours are listed, so longer bonds may be left out. HSE06 often makes so wide a gap too narrow, by a few tenths of an eV or, in the widest, by over 2 eV, so levels may lie further from one edge or both than is given, and one just inside the true gap may be missed. The edges' error also passes into the formation energies of charged states, and of those with a shallow or localised carrier."]}, "run_times": {"this_property": ["Our DFT code, r²SCAN single point (20 atoms, 20 k-points): 20 s on 4 vCPUs (AMD EPYC).", "Our DFT code, r²SCAN single point (20 atoms, 60 k-points): 9 s on 16 vCPUs (AMD EPYC).", "Our DFT code, r²SCAN single point with band energies, 4 runs (20 atoms): from 15 s (20 k-points, bands at 27 k-points) to 37 s (40 k-points, bands at 4 k-points) on 16 vCPUs, summing to 91 s.", "Our DFT code, HSE06 single point with band energies (20 atoms, 18 k-points, bands at 3 k-points): 3.3 min on 32 vCPUs (Intel Xeon).", "Our DFT code, r²SCAN DFPT Γ-point phonons, permittivity and Born charges with their ground state (20 atoms, 32 k-points, further k-points of its own for the field's response): 3.2 min on 16 vCPUs (Intel Xeon).", "pydefect, finite-size charge corrections, 12 runs: 2 to 3 s each on 4 vCPUs, summing to 29 s.", "Its runs, timed or not, include those on the perfect crystal, and any on an element, but not those behind its hull of competing phases."]}}